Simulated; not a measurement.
{"formula": "Yb3Cu4Ge4", "space_group": "Immm", "property": "magnetic ground state among collinear orders", "method": {"name": "r²SCAN", "program": "dft", "known_error": "On compounds of Ce, Yb and the actinides in our tests, it told rightly whether a magnet has a net moment or is an antiferromagnet in 29 of 41, and gave moments to 30 of 43 that have no magnetic order."}, "notes": ["The moments are spins alone, and a site's is that within a sphere whose radius is about 0.4 of its atom's shortest bond.", "A label such as Yb1 counts that element's sites, in the structure's order.", "The values with spin–orbit coupling rest on a further run, with no atom moved and the spins started along c. All the others leave it out.", "r²SCAN binds trivalent Yb too weakly, by about 0.6 eV for each Yb atom beyond its usual error, and divalent YbCl₂ by 0.4, in our tests against measurement. It also puts Yb's filled 4f levels too high, which narrows the gap of a compound of divalent Yb or closes it."], "caution": "Some of these results are doubtful; see the notes after them.", "values": {"magnetic_order": "ferromagnetic", "kind_of_order_is_decided_in_this_method": false, "net_moment_μB_per_formula_unit": 1.02, "magnetisation_T": 0.062, "site_moments_μB": {"Yb1": 0.34, "Yb2": 0.3}, "spin_polarisation_at_fermi_level_percent": -65, "with_spin_orbit": {"sizes_of_spin_moments_μB": {"Yb": 0.23}, "net_spin_moment_μB_per_formula_unit": 0.74}, "without_it_on_the_same_k_points": {"sizes_of_spin_moments_μB": {"Yb": 0.32}, "net_spin_moment_μB_per_formula_unit": 1.01}, "list_of_orders": [{"order": "spins opposed in none of the Yb2–Yb2 pairs at 3.56 Å, none of the Yb1–Yb2 pairs at 3.77 Å, none of the Yb1–Yb1 pairs at 4.18 Å and all of the Yb2–Yb2 pairs at 5.14 Å", "energy_meV_per_magnetic_atom": -8.5}, {"order": "spins opposed in all of the Yb2–Yb2 pairs at 3.56 Å, half of the Yb1–Yb2 pairs at 3.77 Å, all of the Yb1–Yb1 pairs at 4.18 Å and half of the Yb2–Yb2 pairs at 5.14 Å", "energy_meV_per_magnetic_atom": -5.4}, {"order": "parallel spins", "energy_meV_per_magnetic_atom": -4.7}]}, "structure": {"cell": {"a": 4.177, "b": 6.644, "c": 13.774}, "sites": [["Yb", "2a", 0, 0, 0], ["Yb", "4j", 0.5, 0, 0.3707], ["Cu", "8l", 0, 0.3117, 0.3306], ["Ge", "4h", 0, 0.1881, 0.5], ["Ge", "4i", 0, 0, 0.2182]], "relaxed_in": "r²SCAN", "starting_structure": "a calculated one from the Materials Project"}, "ground_state": {"method": "r²SCAN", "program": "dft", "energy_above_hull_meV_per_atom": 6}, "notes_on_the_results": {"notes": ["By their coarse meshes of k-points, the list's energies can be several meV off.", "The polarisation is averaged over about 0.1 eV, and is negative since it favours the minority spin.", "The magnetic order is undecided, since the lowest states are too close to rank with confidence. One of them has opposed spins and no net moment, and the values are for another. DFT often gives a metal weak moments that the real one lacks, so this one's may not be real.", "This is the lowest state found from 12 collinear starts. The list's distances and energies, per Yb, are from rougher runs with fewer k-points, on the structure relaxed from parallel spins. With the two compared states relaxed and with the full k-points, the lowest of them no longer lies lower. The list leaves out further states, from −4.3 up.", "Spin–orbit coupling takes the ground state's density of states at the Fermi level from 1.28 to 1.62 per eV per atom. So large a change may come from a sharp peak, and is then unreliable."]}}